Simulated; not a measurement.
{"series": "Ions by the loss of X from Al(OtBu)X2, in the gas", "what_changes": "the ligand X", "about": "These values are gathered from the members' own records, and the series may have further members that aren't given here. A pair of members is compared in the methods that have both. The methods disagree on it if two put it in opposite orders, each by more than any stated margin, and it's otherwise too close to tell if one is within that margin. Signs are counted likewise. A percentage is null where the mean size is within the margin. Agreement between methods doesn't show that they're right.", "quantities": [{"quantity": "the threshold at 0 K of dissociative attachment, with the electron on what is lost, in eV", "methods_and_checks": ["A threshold is the least energy that an electron has to bring for the parts at rest, with no barrier or resonance calculated, and a negative one means that the step gives out energy. Single points in PySCF, in a triple-zeta basis with diffuse functions (quadruple zeta for CCSD(T)), on ωB97X-D3(BJ) structures, with a shared spin–orbit shift and, unless the value is vertical, zero-point energy. A member may never have been made. Each ion has the lowest form that any start reached. Other isomers weren't searched for, and may lie lower. Thresholds of attachment aren't checked against measurements."], "members": [{"member": "e⁻ + AlH2(OtBu) → AlH(OtBu) + H⁻ (X = H)", "ωB97M-V": 2.89, "PBE0-D3(BJ)": 2.77, "r²SCAN-D4": 2.71, "B2GP-PLYP-D3(BJ)": 2.99, "CCSD(T)": 2.87}, {"member": "e⁻ + AlMe2(OtBu) → AlMe(OtBu) + CH3⁻ (X = Me)", "ωB97M-V": 3.58, "PBE0-D3(BJ)": 3.44, "r²SCAN-D4": 3.36, "B2GP-PLYP-D3(BJ)": 3.49, "CCSD(T)": 3.48}, {"member": "e⁻ + AlCl2(OtBu) → AlCl(OtBu) + Cl⁻ (X = Cl)", "ωB97M-V": 1.54, "PBE0-D3(BJ)": 1.38, "r²SCAN-D4": 1.38, "B2GP-PLYP-D3(BJ)": 1.47, "CCSD(T)": 1.53}], "agreement": {"margin": 0.05, "all methods": {"on_each_member's_sign": {"agree": 3, "disagree": 0}, "on_each_pair's_order": {"agree": 3, "disagree": 0}}, "PBE0-D3(BJ) against ωB97M-V": {"on_each_member's_sign": {"agree": 3, "disagree": 0}, "on_each_pair's_order": {"agree": 3, "disagree": 0}, "mean_difference": -0.14, "mean_absolute_difference_as_percent_of_the_mean_size": 5.2, "mean_absolute_difference_in_changes_between_members_as_percent_of_their_mean_size": 2.0}, "r²SCAN-D4 against ωB97M-V": {"on_each_member's_sign": {"agree": 3, "disagree": 0}, "on_each_pair's_order": {"agree": 3, "disagree": 0}, "mean_difference": -0.187, "mean_absolute_difference_as_percent_of_the_mean_size": 7.0, "mean_absolute_difference_in_changes_between_members_as_percent_of_their_mean_size": 2.9}, "B2GP-PLYP-D3(BJ) against ωB97M-V": {"on_each_member's_sign": {"agree": 3, "disagree": 0}, "on_each_pair's_order": {"agree": 3, "disagree": 0}, "mean_difference": -0.02, "mean_absolute_difference_as_percent_of_the_mean_size": 3.2, "mean_absolute_difference_in_changes_between_members_as_percent_of_their_mean_size": 9.3}, "CCSD(T) against ωB97M-V": {"on_each_member's_sign": {"agree": 3, "disagree": 0}, "on_each_pair's_order": {"agree": 3, "disagree": 0}, "mean_difference": -0.0433, "mean_absolute_difference_as_percent_of_the_mean_size": 1.6, "mean_absolute_difference_in_changes_between_members_as_percent_of_their_mean_size": 4.4}}}, {"quantity": "the threshold at 0 K of dissociative ionisation, in eV", "methods_and_checks": ["A threshold is the least energy that an electron has to bring for the parts at rest, with no barrier or resonance calculated, and a negative one means that the step gives out energy. Single points in PySCF, in a triple-zeta basis with diffuse functions (quadruple zeta for CCSD(T)), on ωB97X-D3(BJ) structures, with a shared spin–orbit shift and, unless the value is vertical, zero-point energy. A member may never have been made. Each ion has the lowest form that any start reached. Other isomers weren't searched for, and may lie lower. The check that follows covers only the members that are marked as within it. On 16 measured thresholds of dissociative ionisation (of halomethanes, three hydrides and three carbonyls), ωB97M-V is off by a mean of 0.25 eV (2.1%), which passes the limit of 3% that was set beforehand, as do its trends."], "members": [{"member": "e⁻ + AlH2(OtBu) → AlH(OtBu)⁺ (rearranged) + H + 2 e⁻ (X = H)", "note": "AlH(OtBu)⁺ has 1 new Al–C contact at a bonding distance (2.26 Å). So this value isn't comparable with an intact ion's.", "ωB97M-V": 10.1, "PBE0-D3(BJ)": 9.99, "r²SCAN-D4": 10.06, "B2GP-PLYP-D3(BJ)": 10.1, "CCSD(T)": 10.21}, {"member": "e⁻ + AlMe2(OtBu) → AlMe(OtBu)⁺ + CH3 + 2 e⁻ (X = Me)", "ωB97M-V": 9.7, "PBE0-D3(BJ)": 9.64, "r²SCAN-D4": 9.55, "B2GP-PLYP-D3(BJ)": 9.57, "CCSD(T)": 9.73}, {"member": "e⁻ + AlCl2(OtBu) → AlCl(OtBu)⁺ (rearranged) + Cl + 2 e⁻ (X = Cl)", "note": "AlCl(OtBu)⁺ has 1 new Al–C contact at a bonding distance (2.20 Å). So this value isn't comparable with an intact ion's.", "ωB97M-V": 11.96, "PBE0-D3(BJ)": 11.89, "r²SCAN-D4": 11.95, "B2GP-PLYP-D3(BJ)": 11.97, "CCSD(T)": 12.04}], "agreement": {"margin": 0.05, "all methods": {"on_each_member's_sign": {"agree": 3, "disagree": 0}, "on_each_pair's_order": {"agree": 3, "disagree": 0}}, "PBE0-D3(BJ) against ωB97M-V": {"on_each_member's_sign": {"agree": 3, "disagree": 0}, "on_each_pair's_order": {"agree": 3, "disagree": 0}, "mean_difference": -0.08, "mean_absolute_difference_as_percent_of_the_mean_size": 0.8, "mean_absolute_difference_in_changes_between_members_as_percent_of_their_mean_size": 2.2}, "r²SCAN-D4 against ωB97M-V": {"on_each_member's_sign": {"agree": 3, "disagree": 0}, "on_each_pair's_order": {"agree": 3, "disagree": 0}, "mean_difference": -0.0667, "mean_absolute_difference_as_percent_of_the_mean_size": 0.6, "mean_absolute_difference_in_changes_between_members_as_percent_of_their_mean_size": 6.2}, "B2GP-PLYP-D3(BJ) against ωB97M-V": {"on_each_member's_sign": {"agree": 3, "disagree": 0}, "on_each_pair's_order": {"agree": 3, "disagree": 0}, "mean_difference": -0.04, "mean_absolute_difference_as_percent_of_the_mean_size": 0.4, "mean_absolute_difference_in_changes_between_members_as_percent_of_their_mean_size": 6.2}, "CCSD(T) against ωB97M-V": {"on_each_member's_sign": {"agree": 3, "disagree": 0}, "on_each_pair's_order": {"agree": 3, "disagree": 0}, "mean_difference": 0.0733, "mean_absolute_difference_as_percent_of_the_mean_size": 0.7, "mean_absolute_difference_in_changes_between_members_as_percent_of_their_mean_size": 3.5}}}, {"quantity": "the threshold at 0 K of dissociative attachment, with the electron on what remains, in eV", "methods_and_checks": ["A threshold is the least energy that an electron has to bring for the parts at rest, with no barrier or resonance calculated, and a negative one means that the step gives out energy. Single points in PySCF, in a triple-zeta basis with diffuse functions (quadruple zeta for CCSD(T)), on ωB97X-D3(BJ) structures, with a shared spin–orbit shift and, unless the value is vertical, zero-point energy. A member may never have been made. Each ion has the lowest form that any start reached. Other isomers weren't searched for, and may lie lower. Thresholds of attachment aren't checked against measurements."], "members": [{"member": "e⁻ + AlH2(OtBu) → AlH(OtBu)⁻ + H (X = H)", "ωB97M-V": 2.43, "PBE0-D3(BJ)": 2.31, "r²SCAN-D4": 2.41, "B2GP-PLYP-D3(BJ)": 2.48, "CCSD(T)": 2.39}, {"member": "e⁻ + AlMe2(OtBu) → AlMe(OtBu)⁻ + CH3 (X = Me)", "ωB97M-V": 2.51, "PBE0-D3(BJ)": 2.41, "r²SCAN-D4": 2.33, "B2GP-PLYP-D3(BJ)": 2.48, "CCSD(T)": 2.39}, {"member": "e⁻ + AlCl2(OtBu) → AlCl(OtBu)⁻ + Cl (X = Cl)", "ωB97M-V": 3.08, "PBE0-D3(BJ)": 3.07, "r²SCAN-D4": 3.23, "B2GP-PLYP-D3(BJ)": 3.14, "CCSD(T)": 3.08}], "agreement": {"margin": 0.05, "all methods": {"on_each_member's_sign": {"agree": 3, "disagree": 0}, "on_each_pair's_order": {"agree": 2, "disagree": 1}}, "PBE0-D3(BJ) against ωB97M-V": {"on_each_member's_sign": {"agree": 3, "disagree": 0}, "on_each_pair's_order": {"agree": 3, "disagree": 0}, "mean_difference": -0.0767, "mean_absolute_difference_as_percent_of_the_mean_size": 2.9, "mean_absolute_difference_in_changes_between_members_as_percent_of_their_mean_size": 16.9}, "r²SCAN-D4 against ωB97M-V": {"on_each_member's_sign": {"agree": 3, "disagree": 0}, "on_each_pair's_order": {"agree": 2, "disagree": 1}, "mean_difference": -0.0167, "mean_absolute_difference_as_percent_of_the_mean_size": 4.4, "mean_absolute_difference_in_changes_between_members_as_percent_of_their_mean_size": 50.8}, "B2GP-PLYP-D3(BJ) against ωB97M-V": {"on_each_member's_sign": {"agree": 3, "disagree": 0}, "on_each_pair's_order": {"agree": 2, "disagree": 0, "too_close_to_tell": 1}, "mean_difference": 0.0267, "mean_absolute_difference_as_percent_of_the_mean_size": 1.7, "mean_absolute_difference_in_changes_between_members_as_percent_of_their_mean_size": 13.8}, "CCSD(T) against ωB97M-V": {"on_each_member's_sign": {"agree": 3, "disagree": 0}, "on_each_pair's_order": {"agree": 2, "disagree": 0, "too_close_to_tell": 1}, "mean_difference": -0.0533, "mean_absolute_difference_as_percent_of_the_mean_size": 2.0, "mean_absolute_difference_in_changes_between_members_as_percent_of_their_mean_size": 18.5}}}]}